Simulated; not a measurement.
{"formula": "NaU3O5S3", "space_group": "P-62m", "property": "effective masses", "method": {"name": "r²SCAN without spin–orbit coupling or phonons, as the bare bands' conductivity masses, averaged over each edge's carriers at 300 K", "program": "The DFT code and BoltzTraP2 26.3.1", "known_error": "We have no test on magnets or on bands as narrow as its holes', whose masses depend strongly on the functional, and whose real carriers often hop as small polarons."}, "notes": ["A carrier's mass is the harmonic mean over directions.", "The distance to the next band is the least at one k-point, among the states within 0.1 eV of the edge.", "The masses are averaged over magnetic domains.", "The moments are held in their order, which a real crystal may have lost at 300 K. Another order, even of nearly the same energy, can halve or double a heavy mass.", "Values are capped at 50 mₑ. A heavier mass is only rough, and the interpolation's noise can make it far too light.", "In reality an actinide's 5f bands are much changed by spin–orbit coupling and by correlation, which are left out, so the figures for any edge that is made of them are only a rough guide.", "The remaining notes are on the crystal's structure and ground state.", "A partly filled 5f shell has several states in r²SCAN, and a calculation can end in one that is up to 0.1 eV per atom above the lowest, with another gap and another ranking of the magnetic orders.", "The ground state's moments on uranium are the spins alone, without the orbital moments that spin–orbit coupling brings. The real moments on uranium, and their order, may be quite different, or they may vanish.", "r²SCAN puts the filled 5f levels of uranium too high and the empty ones too low, so the real gap may be much wider than r²SCAN's, as it was by 1.5 to 2 eV in our tests of three dioxides.", "The ground state's two gaps alone don't show whether spin–orbit coupling has inverted the bands.", "With spin–orbit coupling a gap in r²SCAN is usually too narrow, unless the bands are inverted, so it needn't be nearer the real one than the gap without.", "r²SCAN can choose the wrong magnetic order, or give one to a crystal that really has none."], "caution": "Some of these results are doubtful; see the notes after them.", "structure": {"cell": {"a": 7.667, "c": 4.15}, "sites": [["Na", "1a", 0, 0, 0], ["U", "3g", 0.4234, 0, 0.5], ["O", "2d", "1/3", "2/3", 0.5], ["O", "3f", 0.4122, 0, 0], ["S", "3g", 0.7619, 0, 0.5]], "relaxed_in": "r²SCAN", "starting_structure": "a calculated one, made by putting other elements into a structure from the Materials Project or the Crystallography Open Database and relaxing it with the learned potential PET-OMat"}, "values": {"electron_mass_mₑ": 1.6, "electron_masses_by_direction_mₑ": {"in the ab plane": 1.0, "along c": "over 50"}, "electron_density_of_states_mass_mₑ": 3.3, "effective_density_of_conduction_states_at_300_K_per_cm3": 1.5e+20, "distance_to_the_next_conduction_band_of_its_spin_eV": 0.04, "hole_mass_mₑ": 11, "hole_masses_by_direction_mₑ": {"in the ab plane": 7.7, "along c": "over 50"}, "hole_density_of_states_mass_mₑ": 9.6, "effective_density_of_valence_states_at_300_K_per_cm3": 7.5e+20, "distance_to_the_next_valence_band_of_its_spin_eV": 0.04}, "ground_state": {"method": "r²SCAN", "program": "dft", "energy_above_hull_meV_per_atom": 11, "magnetic_order": "antiferromagnetic"}, "notes_on_the_results": {"notes": ["Spin–orbit coupling, which is left out, takes much of r²SCAN's gap, so the real masses may be far from these, and even several times lighter.", "Electrons: 1.04 mₑ in the ab plane and 560 along c, with a harmonic mean of 1.55. Their density-of-states mass, with all bands and valleys, is 3.35 mₑ. At the edge's own wavevector, the next band of its spin lies 0.07 eV higher. Among the states within 0.1 eV of the edge, that vertical distance falls to about 0.04 eV.", "Holes: 7.74 mₑ in the ab plane and 230 along c, with a harmonic mean of 11.4. Their density-of-states mass, with all bands and valleys, is 9.59 mₑ. At the edge's own wavevector, the next band of its spin lies 0.12 eV lower. Among the states within 0.1 eV of the edge, that vertical distance falls to about 0.04 eV.", "HSE06 puts a band edge in another valley, so the masses may differ from these.", "The gap of these bands, 0.69 eV, is well under HSE06's, 1.85, so their edges may be other states than the real ones, or have other shapes.", "The magnetic cell is twice as large as the crystal's primitive cell. That folds the bands, so the next band can be the same one, brought from another wavevector."]}, "run_times": {"this_property": ["r²SCAN single point with band energies, 6 runs (24 atoms, 5×5×5 k-mesh, spin-polarised): from 20 s (bands at 1 k-point) to 2.0 min (bands at 320 k-points) on 16 vCPUs, summing to 7.9 min.", "BoltzTraP2, band interpolation and Boltzmann transport (24 atoms, 22 bands, 405 irreducible k-points): 7 s on 4 vCPUs (AMD EPYC).", "Together these used 2.1 vCPU-hours."]}}